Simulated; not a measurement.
{"formula": "Li3Au5", "space_group": "Cmmm", "property": "plasma frequency and Fermi velocity", "method": {"name": "r²SCAN", "program": "The DFT code and BoltzTraP2 26.3.1", "known_error": "In our tests on 28 metals, its plasma frequencies missed the measured ones by 13% in the median and were mostly too high, most of all in the magnets Fe and FeSn, at 1.7 and 2.6 times the measured."}, "notes": ["BoltzTraP2 interpolated the bands from 5070 irreducible k-points. The sums over the Fermi surface are at 300 K, without spin–orbit coupling. The plasma frequency is Drude's, unscreened. All electrons are taken to have one mean free path λ, which isn't calculated. Correlations that make electrons heavier are left out."], "structure": {"cell": {"a": 7.407, "b": 8.158, "c": 4.15}, "sites": [["Li", "2a", 0, 0, 0], ["Li", "4j", 0, 0.2724, 0.5], ["Au", "2b", 0.5, 0, 0], ["Au", "4e", 0.25, 0.25, 0], ["Au", "4h", 0.2155, 0, 0.5]], "relaxed_in": "r²SCAN", "starting_structure": "a calculated one from the Open Quantum Materials Database"}, "values": {"plasma_frequency_eV": 6.06, "rms_fermi_velocity_1e5_m_per_s": 9.85, "resistivity_times_mean_free_path_1e-16_ohm_m2": 14.0, "lowest_plasma_frequency_eV": 5.53, "highest_plasma_frequency_eV": 6.32, "resistivity_times_mean_free_path_along_best_axis_1e-16_ohm_m2": 13.2, "resistivity_times_mean_free_path_along_worst_axis_1e-16_ohm_m2": 15.8}, "ground_state": {"method": "r²SCAN", "program": "dft", "energy_above_hull_meV_per_atom": 0, "magnetic_order": "none"}, "notes_on_the_results": {"notes": ["The plasma frequency is 6.32 eV along c, 6.31 along a and 5.53 along b, with a root mean square of 6.06. On their own k-mesh, these sums have 0.23 states per eV and atom at the Fermi level.", "The resistivity times λ is 13.2 × 10⁻¹⁶ Ω m² along a, 13.4 along c and 15.8 along b, with a harmonic mean of 14.0."]}, "run_times": {"this_property": ["r²SCAN single point with band energies (8 atoms, 360 k-points, bands at 112 k-points): 22 s on 4 vCPUs (Intel Xeon).", "r²SCAN single point with band energies, 12 runs (8 atoms, 360 k-points): from 4 s (bands at 275 k-points) to 36 s (bands at 728 k-points) on 16 vCPUs, summing to 3.2 min.", "BoltzTraP2, band interpolation and Boltzmann transport, 4 runs (8 atoms): from 12 s (4 bands, 112 irreducible k-points) to 26 s (5 bands, 1,879 irreducible k-points) on 4 vCPUs (AMD EPYC), summing to 75 s.", "BoltzTraP2, band interpolation and Boltzmann transport (8 atoms, 5 bands, 5,070 irreducible k-points): 78 s on 32 vCPUs (Intel Xeon).", "Together these used 1.7 vCPU-hours."]}}